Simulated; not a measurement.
{"formula": "Gd2ReO5", "space_group": "P4/n", "property": "altermagnetism and spin splitting", "method": {"name": "r²SCAN", "program": "dft", "known_error": "Its classing of a given order agreed with a second analysis for all 137 antiferromagnets in our tests, so it is as sure as the calculated order and structure."}, "notes": ["The values leave out spin–orbit coupling.", "The remaining notes are on the crystal's structure and ground state.", "The gap in r²SCAN is typically 20 to 30% too narrow, by our tests.", "With spin–orbit coupling a gap in r²SCAN is usually too narrow, so it needn't be nearer the real one than the gap without.", "r²SCAN can choose the wrong magnetic order, or give one to a crystal that really has none."], "caution": "Some of these results are doubtful; see the notes after them.", "structure": {"origin_choice": 2, "cell": {"a": 8.577, "c": 5.712}, "sites": [["Gd", "8g", 0.0998, 0.6085, 0.2495], ["Re", "2c", 0.25, 0.25, 0.1511], ["Re", "2c", 0.25, 0.25, 0.5413], ["O", "2a", 0.25, 0.75, 0], ["O", "2b", 0.25, 0.75, 0.5], ["O", "8g", 0.0497, 0.1592, 0.6027], ["O", "8g", 0.0497, 0.3428, 0.0984]], "relaxed_in": "r²SCAN", "starting_structure": "a measured one from the Crystallography Open Database"}, "values": {"is_altermagnet": false, "largest_spin_moment_within_a_sphere_μB": 6.85, "best_other_order_less_best_altermagnet_meV_per_magnetic_atom": -0.3}, "ground_state": {"method": "r²SCAN", "program": "dft", "energy_above_hull_meV_per_atom": 0, "magnetic_order": "antiferromagnetic"}, "notes_on_the_results": {"notes": ["In the calculated order, spins are opposed in all of the Gd–Gd pairs at 3.54 Å and in 2/3 at 3.80 Å. The real crystal's pattern can be another.", "It isn't an altermagnet, since an inversion takes one spin's atoms to the other's, which makes the two spins' bands the same at every k-point. Of the orders that were searched, the best altermagnet lies within 0.5 meV per Gd of it, which is too close to rank. That compares the best order of each sort on the structure and k-points of the search's rougher runs, and so leaves out what each gains by relaxing.", "The remaining notes are on the crystal's structure and ground state.", "The ground state's band edges weren't searched for again with spin–orbit coupling, so its gap with that may be too wide."]}}